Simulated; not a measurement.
{"formula": "Co2ZrGa", "space_group": "Fm-3m", "property": "altermagnetism and spin splitting", "method": {"name": "r²SCAN", "program": "dft", "known_error": "Its classing of a given order agreed with a second analysis for all 137 antiferromagnets in our tests, so it is as sure as the calculated order and structure."}, "notes": ["The remaining notes are on the crystal's structure and ground state.", "r²SCAN can give a metal moments that are too large, or that the real one lacks, and can choose the wrong order."], "caution": "The crystal's structure or ground state is in some doubt; see the notes after the results.", "values": {"is_altermagnet": false, "largest_spin_moment_within_a_sphere_μB": 1.29}, "structure": {"cell": {"a": 6.067}, "sites": [["Co", "8c", 0.25, 0.25, 0.25], ["Zr", "4a", 0, 0, 0], ["Ga", "4b", 0.5, 0.5, 0.5]], "relaxed_in": "r²SCAN", "starting_structure": "a calculated one from the Materials Project"}, "ground_state": {"method": "r²SCAN", "program": "dft", "energy_above_hull_meV_per_atom": 0, "magnetic_order": "antiferromagnetic"}, "notes_on_the_results": {"notes": ["In the calculated order, spins are opposed in 1/3 of the Co–Co pairs at 3.03 Å and in 2/3 at 4.29 Å. The real crystal's pattern can be another.", "It isn't an altermagnet, since a translation takes one spin's atoms to the other's, which makes the two spins' bands the same at every k-point. None of the orders that were searched is one.", "The remaining notes are on the crystal's structure and ground state.", "In its magnetic order, a distortion strains the crystal by up to 2.3%, which is averaged out in the structure that is given."]}}